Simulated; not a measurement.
{"formula": "K2CaV2O7", "space_group": "P-1", "property": "band gap under pressure", "method": {"name": "r²SCAN, from cells of slightly less and more volume with the shape and atoms relaxed, at 0 K", "program": "dft", "known_error": "In our tests of r²SCAN on nine mostly stiff crystals without moments, the gap's dE/d ln V was on average 1.0 eV from the measured one and its dE/dP 7 meV per GPa, though a soft crystal's error per GPa can be many times that."}, "notes": ["The remaining notes are on the crystal's structure and ground state.", "In a chromate or an alkali metal's vanadate, the gap in r²SCAN can be too wide, as four were by 15 to 23% in our tests."], "caution": "Some of these results are doubtful; see the notes after them.", "values": {"gap_slope_with_pressure_meV_per_GPa": -45.0, "gap_slope_with_log_volume_eV": 1.42, "least_direct_gap_slope_with_log_volume_eV": 0.98, "hydrostatic_bulk_modulus_GPa": 31.6}, "structure": {"cell": {"a": 5.799, "b": 7.148, "c": 10.433, "alpha": 99.64, "beta": 105.84, "gamma": 106.34}, "sites": [["K", "2i", 0.0775, 0.2225, 0.448], ["K", "2i", 0.3701, 0.109, 0.2112], ["Ca", "2i", 0.2792, 0.2718, 0.858], ["V", "2i", 0.1253, 0.7172, 0.8966], ["V", "2i", 0.2985, 0.7003, 0.3602], ["O", "2i", 0.0248, 0.7535, 0.0309], ["O", "2i", 0.0984, 0.8343, 0.3336], ["O", "2i", 0.1356, 0.442, 0.2535], ["O", "2i", 0.2211, 0.9373, 0.8557], ["O", "2i", 0.3724, 0.6859, 0.5232], ["O", "2i", 0.3732, 0.6266, 0.9287], ["O", "2i", 0.4379, 0.1969, 0.679]], "relaxed_in": "r²SCAN", "starting_structure": "a calculated one from the Materials Cloud three-dimensional crystals database, as copied in the data set Massive Atomic Diversity"}, "ground_state": {"method": "r²SCAN", "program": "dft", "energy_above_hull_meV_per_atom": 0, "band_gap_eV": 3.8, "magnetic_order": "none"}, "notes_on_the_results": {"notes": ["With 2% less and more volume (steps of 0.02 in ln V), and the shape and atoms relaxed, the pressure changes by +0.64 and −0.62 GPa, which is a bulk modulus of 31.6 GPa. Each 1% of volume changes a by 0.36%, b by 0.28% and c by 0.27%, and the angles too.", "The r²SCAN gap changes by −27 meV when squeezed and by +30 meV when stretched, so dE/d ln V is 1.42 eV and dE/dP is −45.0 meV per GPa.", "The least direct gap changes by −19 meV when squeezed and by +20 meV when stretched, so its dE/d ln V is 0.98 eV and its dE/dP is −30.9 meV per GPa.", "A slope of under 1 eV in the volume is within the method's error, so even its sign is unsure."]}, "run_times": {"this_property": ["r²SCAN relaxation in a fixed cell, 11 runs (24 atoms, 120 k-points): from 29 s (3 steps) to 60 s (6 steps) on 16 vCPUs (AMD EPYC), summing to 7.8 min.", "r²SCAN single point with band energies, 3 runs (24 atoms, 24 k-points, bands at 79 k-points): 11 to 17 s each on 16 vCPUs (AMD EPYC), summing to 44 s.", "Together these used 2.3 vCPU-hours."]}}